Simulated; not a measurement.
{"formula": "PdIn", "space_group": "Pm-3m", "property": "sound speeds, the Debye temperature, and rough estimates of the thermal conductivity", "method": {"name": "Christoffel's equation for sound, starting from the crystal as relaxed in r²SCAN", "program": "VASP 6.6.1", "run_in": "r²SCAN", "by_quantity": ["Debye temperature, longitudinal speed of sound, transverse speed of sound: r²SCAN, from the elastic constants"], "in_general": "The elastic constants, from strained cells in the ground state's own method, give the speeds and the Debye temperature. Cahill's model gives the conductivity of a glass, and Slack's formula a rough one for the crystal, with no scattering calculated and the anharmonicity guessed from Poisson's ratio. In our test on 51 measured crystals, with r²SCAN's elastic constants, Slack's was typically off by a factor of 2.6, either way. The ground state's own program gives the stresses. Our own scripts fit the elastic constants to them, and apply the published formulas."}, "structure": {"cell": {"a": 3.268}, "sites": [["Pd", "1a", 0, 0, 0], ["In", "1b", 0.5, 0.5, 0.5]], "relaxed_in": "r²SCAN", "starting_structure": "a calculated one from the Materials Project"}, "values": {"longitudinal_sound_speed_of_a_polycrystal_in_km/s": 4.14, "shear_sound_speed_of_a_polycrystal_in_km/s": 1.81, "Debye_mean_of_the_sound_speeds_in_km/s": 2.0, "highest_sound_speed_in_any_direction_in_km/s": 4.46, "lowest_sound_speed_in_any_direction_in_km/s": 1.25, "acoustic_impedance_of_a_polycrystal_in_MRayl": 43.5, "Debye_temperature_from_the_elastic_constants_in_K": 230, "least_lattice_thermal_conductivity_at_300_K_by_Cahill's_model_in_W/(m_K)": 0.6, "lattice_thermal_conductivity_at_300_K_by_Slack's_formula_in_W/(m_K)": null}, "notes_on_the_results": {"notes": ["Sound, from the elastic constants by VASP's r²SCAN: in a polycrystal 4.14 km/s lengthwise and 1.81 in shear, from a bulk modulus of 134 GPa, a shear modulus of 34.5 GPa and a density of 10.52 g/cm³. Its acoustic impedance is 43.5 MRayl.", "The three waves' speeds in km/s are 3.85, 2.32 and 2.32 along a. Over all directions they range from 1.25 to 4.46.", "Debye temperature: 230 K, from a mean speed of 2.00 km/s, which is over the single crystal's directions and weights the slowest waves most.", "Cahill's model gives 0.60 W/(m K) at 300 K for the conductivity that its lattice would have as a glass, which is roughly the least that it could have.", "In r²SCAN it is a metal, whose electrons carry and scatter heat, so Slack's estimate is left out."]}, "run_times": {"this_calculation": ["The learned potential PET-OMat, finite-difference Hessian to precondition DFT's relaxation, 2 runs (2 atoms): 1 s each on 4 vCPUs (Intel Xeon).", "VASP, r²SCAN relaxation in a fixed cell for the elastic constants (2 atoms, 25×25×25 k-mesh, 1 step): 3.4 min on 32 vCPUs (AMD EPYC).", "VASP, r²SCAN relaxation in a fixed cell for the elastic constants (2 atoms, 25×25×25 k-mesh, 1 step): 8.0 min on 16 vCPUs (AMD EPYC).", "Together these used 3.9 vCPU-hours."]}}